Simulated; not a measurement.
{"formula": "C4H4Cl4O3", "space_group": "P2_1/c", "property": "refractive index and optical absorption", "method": {"name": "r²SCAN+rVV10 by independent particles, moved to HSE06's gap, without excitons, local fields, phonons or spin–orbit coupling", "program": "dft", "known_error": "In our tests on three crystals of molecules or rare-gas atoms the refractive index was 6 to 9% too high, partly because their relaxed cells are denser than the measured ones."}, "notes": ["Local fields, which are strong in a molecule or a molecular ion, would lower the index most along its bonds, and can halve the birefringence, though they hardly changed a carbonate's.", "The onsets rest on HSE06's gap, which is too narrow in such crystals, and leave out excitons, which lower a real edge and so take back much of that error, or reverse it. In our two tests, that gap lay 0.3 and 0.4 eV above the measured edge of absorption.", "Coordinates of k are in the reciprocal axes of the conventional cell.", "The remaining notes are on the crystal's structure and ground state.", "In a crystal of molecules, the gap in r²SCAN+rVV10 was typically 35 to 45% narrower than by G₀W₀ in our tests."], "values": {"refractive_index_at_long_wavelengths": 1.66, "electronic_permittivity": 2.76, "refractive_index_at_589_nm": 1.68, "refractive_index_at_589_nm_by_polarisation": {"at 46° from c": 1.58, "along b": 1.64, "at 18° from a": 1.8}, "birefringence_at_long_wavelengths": 0.206, "birefringence_at_589_nm": 0.219, "abbe_number": 56, "onset_of_direct_absorption_at_1_per_μm_eV": 6.4, "onset_above_band_gap_eV": 0.01, "onset_of_direct_absorption_at_10_per_μm_eV": 7.18, "direct_absorption_at_589_nm_per_μm": 0, "efficiency_of_an_ideal_solar_cell_0.5_μm_thick_by_direct_absorption_percent": 0.0}, "structure": {"cell": {"a": 10.527, "b": 8.865, "c": 9.872, "beta": 117.47}, "sites": [["C", "4e", 0.1643, 0.172, 0.3382], ["C", "4e", 0.1886, 0.1603, 0.8638], ["C", "4e", 0.2873, 0.5255, 0.8177], ["C", "4e", 0.3259, 0.6827, 0.8841], ["H", "4e", 0.0899, 0.101, 0.7908], ["H", "4e", 0.2209, 0.1362, 0.9833], ["H", "4e", 0.3102, 0.7384, 0.2931], ["H", "4e", 0.4369, 0.6842, 0.9718], ["O", "4e", 0.114, 0.1351, 0.1854], ["O", "4e", 0.1519, 0.5238, 0.6941], ["O", "4e", 0.2867, 0.0842, 0.4177], ["Cl", "4e", 0.0327, 0.1236, 0.4032], ["Cl", "4e", 0.2161, 0.7391, 0.968], ["Cl", "4e", 0.3261, 0.0966, 0.8208], ["Cl", "4e", 0.4228, 0.0258, 0.2565]], "relaxed_in": "r²SCAN+rVV10", "starting_structure": "a measured one from the Crystallography Open Database"}, "ground_state": {"method": "r²SCAN+rVV10", "program": "dft", "energy_above_hull_meV_per_atom": 366, "magnetic_order": "none"}, "notes_on_the_results": {"notes": ["Every transition is moved up by 1.51 eV, which makes the least direct gap 6.39 eV, as in HSE06. That is also its band gap.", "The transition across r²SCAN+rVV10's least direct gap, at the zone-boundary point k = (0.5, 0, 0), is forbidden or nearly so: its Kane energy 2|p|²/m is under 0.01 eV. The first transition at that point whose mean Kane energy is 1 eV or more lies 1.18 eV higher.", "The polarisations' onsets lie close together: their spread, from where one reaches 1 per μm to where all do, is 0.04 eV.", "Up to 13 eV, the mean ε₂, smoothed by 0.1 eV, has 6 peaks, of which the lowest in energy and the most prominent are 0.31 at 6.6 eV, 2.3 at 8.8 eV, 4.4 at 10.8 eV and 4.7 at 12.4 eV.", "The remaining notes are on the crystal's structure and ground state.", "Its volume ends 7% smaller than in the measured structure from which it began. The calculation leaves out thermal and zero-point expansion."]}, "run_times": {"this_property": ["HSE06 single point with band energies (60 atoms, 8 k-points, bands at 4 k-points): 48 s on 32 vCPUs (Intel Xeon).", "r²SCAN+rVV10 single point with independent-particle optics (60 atoms, 24 k-points, 308 bands, k·p interpolation between the k-points): 56 s on 16 vCPUs (Intel Xeon).", "r²SCAN+rVV10 single point with independent-particle optics (60 atoms, 24 k-points, 1 k-point for the optics, 111 empty bands): 63 s on 16 vCPUs (Intel Xeon).", "Together these used 57 vCPU-minutes."]}}